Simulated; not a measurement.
{"formula": "YNiSi3", "space_group": "Cmmm", "property": "relaxed structure and ground state", "method": {"name": "PBE0", "program": "dft", "in_general": "The crystal is relaxed with density functional theory in a plane-wave PAW code, using PBE0, a hybrid functional with a quarter of exact exchange, with spin. DFT starts from a learned potential's guess (PET-MAD or PET-OMat) where that lies near the starting structure, and from the starting structure too where the guess goes far. A few collinear magnetic orders are tried wherever a moment survives, and the relaxation keeps the starting symmetry unless such an order lowers it. All this is at 0 K, for perfectly ordered crystals, without zero-point energy, spin–orbit coupling, a Hubbard U or long-range dispersion forces. Here r²SCAN relaxes each crystal first and searches its magnetic orders. PBE0 then relaxes it again on a coarser k-mesh, and its energy is corrected to the usual mesh by the change that r²SCAN shows between the two. In HSE06, where we tested it, that leaves an error of about 2 meV per atom in an insulator, and up to 20 in a metal. Where both functionals give a crystal no moments and a gap of over 0.15 eV, and r²SCAN shows that the coarser mesh displaces its structure, that is corrected in the same way.", "caveats": ["Elemental Ni's magnetic order and energy are in doubt, since its d orbitals have several states. In our tests in HSE06, a ferromagnet of lower symmetry lay 0.05 eV per atom below the cubic one that was compared."]}, "notes": ["PBE0 began from r²SCAN's result, and ran on a coarser k-mesh. Its energy is corrected to the usual mesh by the change that r²SCAN shows between the two, which in a metal leaves it uncertain by 5 to 20 meV per atom.", "Elemental Ni's magnetic order and energy are in doubt, since its d orbitals have several states. In our tests in HSE06, a ferromagnet of lower symmetry lay 0.05 eV per atom below the cubic one that was compared."], "structure": {"cell": {"a": 3.908, "b": 20.903, "c": 3.935}, "sites": [["Y", "4i", 0, 0.1687, 0], ["Ni", "4j", 0, 0.3904, 0.5], ["Si", "4i", 0, 0.4439, 0], ["Si", "4j", 0, 0.0562, 0.5], ["Si", "4j", 0, 0.2823, 0.5]], "relaxed_in": "PBE0", "starting_structure": "a calculated one from the Materials Project", "before_relaxation": {"space_group": "Cmmm", "cell": {"a": 3.916, "b": 20.938, "c": 3.96}, "sites": [["Y", "4i", 0, 0.1688, 0], ["Ni", "4j", 0, 0.3902, 0.5], ["Si", "4i", 0, 0.4438, 0], ["Si", "4j", 0, 0.0562, 0.5], ["Si", "4j", 0, 0.2825, 0.5]]}}, "values": {"volume_Å3_per_atom": 16.07, "density_g_per_cm3": 4.79, "formation_energy_eV_per_atom": -0.733, "band_gap_eV": 0.0, "magnetic_order": "none"}, "notes_on_the_results": {"notes": ["Relaxed YNiSi₃: space group Cmmm, 10 atoms in the primitive cell, 16.07 Å³ per atom, 4.79 g/cm³", "Neighbours: Y has 10 Si at 2.96 to 3.08 Å and 4 Ni at 3.04 Å. Ni has 5 Si (2 at 2.25 and 3 at 2.26 Å) and 4 Y at 3.04 Å. Si1 has 2 Ni at 2.26 Å, 1 Si at 2.34 Å and 2 Y at 3.06 Å [4 more Si at 2.77 Å]. Si2 has 2 Ni at 2.25 Å, 1 Si at 2.35 Å and 2 Y at 3.07 Å [4 more Si at 2.77 Å]. Si3 has 1 Ni at 2.26 Å, 2 Si at 2.37 Å and 6 Y (4 at 2.96 and 2 at 3.08 Å). The shortest Y–Y distance is 3.91 Å and Ni–Ni 3.91 Å.", "Formation energy: −0.733 eV per atom, from hcp Y (space group P6_3/mmc, ferromagnetic in the lowest state that our search found in PBE0, unlike the real metal), fcc Ni (space group Fm-3m, antiferromagnetic in the lowest state that our search found in PBE0, unlike the real metal) and Si (space group Fd-3m).", "Magnetism: no moments. No lower state with moments came from a search in r²SCAN, or from a start with high spins in PBE0.", "r²SCAN had relaxed the crystal to 16.25 Å³ per atom.", "Band gap (PBE0): none, so it is a metal."]}, "run_times": {"this_calculation": ["r²SCAN single point, 7 runs (10 atoms): from 8 s (243 k-points, spin-polarised, light settings) to 27 s (640 k-points) on 4 vCPUs, summing to 95 s.", "r²SCAN relaxation, 2 runs (10 atoms): 15 s (240 k-points, 6 steps) and 34 s (560 k-points, 4 steps) on 4 vCPUs (Intel Xeon).", "PBE0 single point, 3 runs (10 atoms, 100 k-points): from 70 s to 6.7 min (spin-polarised) on 16 vCPUs (AMD EPYC), summing to 9.6 min.", "PBE0 relaxation (10 atoms, 100 k-points, 6 steps): 4.8 min on 16 vCPUs (AMD EPYC).", "Together these used 4.0 vCPU-hours."]}}